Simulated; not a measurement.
{"formula": "La3Ni2Cu4", "space_group": "C2/m", "property": "electric field gradients and quadrupole couplings", "method": {"name": "r²SCAN", "program": "our DFT code", "known_error": "In our tests on 74 crystals, 83 quadrupole couplings of various elements lay typically 10% from the measured ones, and within 25% four times in five, though small ones can be far off."}, "notes": ["The gradients are for atoms at rest. Vzz is the tensor's principal value of largest size. A coupling is the size of eQVzz/h, for the isotope's tabulated quadrupole moment Q (Stone, IAEA, INDC(NDS)-0833, 2021). A site's number counts its element's sites in the structure's order.", "The gradient at Ni is less sure than the known error says. In our repeats of gradients over 0.3 × 10²¹ V/m² that passed our other checks, our DFT code's and VASP's sizes differed by over a quarter at 17 of 48 sites of Ni and 12 of 44 of Ir, against 4% of all others."], "caution": "Some of these results are doubtful; see the notes after them.", "values": {"sites": {"La1": {"Vzz_1e21_V_per_m2": -1.33, "asymmetry": 0.21, "isotope": "139La", "quadrupole_coupling_size_MHz": 6.62, "highest_NQR_line_MHz": 1.41}, "La2": {"Vzz_1e21_V_per_m2": -2.14, "asymmetry": 0.26, "isotope": "139La", "quadrupole_coupling_size_MHz": 10.6, "highest_NQR_line_MHz": 2.27}, "Ni": {"Vzz_1e21_V_per_m2": 4.36, "asymmetry": 0.32, "isotope": "61Ni", "quadrupole_coupling_size_MHz": 17.1, "highest_NQR_line_MHz": 8.69}, "Cu1": {"Vzz_1e21_V_per_m2": 5.49, "asymmetry": 0.04, "Vzz_axis": "at 89° to its shortest bond (to Ni)", "isotope": "63Cu", "quadrupole_coupling_size_MHz": 29.2, "highest_NQR_line_MHz": 14.6}, "Cu2": {"Vzz_1e21_V_per_m2": 5.37, "asymmetry": 0.48, "Vzz_axis": "at 89° to its shortest bond (to Ni)", "isotope": "63Cu", "quadrupole_coupling_size_MHz": 28.6, "highest_NQR_line_MHz": 14.8}}}, "structure": {"cell": {"a": 10.82, "b": 4.172, "c": 8.325, "beta": 105.95}, "sites": [["La", "2a", 0, 0, 0], ["La", "4i", 0.3278, 0, 0.3392], ["Ni", "4i", 0.3909, 0, 0.7249], ["Cu", "4i", 0.0503, 0, 0.384], ["Cu", "4i", 0.2796, 0, 0.9414]], "relaxed_in": "r²SCAN", "starting_structure": "a calculated one from the Alexandria database"}, "ground_state": {"method": "r²SCAN", "program": "our DFT code", "energy_above_hull_meV_per_atom": 10, "magnetic_order": "none"}, "notes_on_the_results": {"notes": ["By Löwdin's projections, Cu1's d orbitals hold 9.72 electrons, and dxy + dx²−y² − (dxz + dyz)/2 − dz² is 0.00, with z along the axis of Vzz; Cu2's d orbitals hold 9.73 electrons, and dxy + dx²−y² − (dxz + dyz)/2 − dz² is 0.00, with z along the axis of Vzz. These counts move charge from anions to cations, so they compare only between sites with like neighbours, and to about 0.03 electron. A positive imbalance makes Vzz more positive, but uneven p orbitals, which aren't counted, often outweigh it.", "At La1, La2 and Ni, a coarser mesh of k-points may change the gradient by up to a quarter, or by 0.04 × 10²¹ V/m² where it is small."]}, "run_times": {"this_property": ["Our DFT code, r²SCAN single point with electric field gradients, 2 runs (9 atoms): 34 s (1,200 k-points) and 63 s (2,400 k-points) on 16 vCPUs (AMD EPYC).", "Our DFT code, r²SCAN single point (9 atoms, 480 k-points): 22 s on 16 vCPUs (AMD EPYC).", "Together these used 32 vCPU-minutes."]}}